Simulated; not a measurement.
{"formula": "C14H12Cl4Sn", "space_group": "C2/c", "property": "Mössbauer parameters", "of": {"nucleus": "119Sn"}, "method": {"name": "r²SCAN+rVV10", "program": "dft", "known_error": "In our tests its isomer shifts missed 27 measured ones by 0.12 mm/s on average, and its splittings were typically a quarter off, and too large for tin(II)."}, "notes": ["The parameters are for atoms at rest. Velocities are for the γ ray of 23.87 keV. The splitting has the sign of eQVzz, for the excited level's tabulated quadrupole moment Q of −132 mb (Stone, IAEA, INDC(NDS)-0833, 2021).", "The isomer shift is against CaSnO₃ or SnO₂, from the density at the nucleus by a straight line that is fitted to the measured shifts of 27 sites. How well it ranks similar crystals hasn't been tested.", "Spin–orbit coupling is left out, which can move the gradients at and beside Sn. In our tests it moved some heavy elements' by next to nothing, and Bi's in Bi₂Se₃ by over half.", "The remaining notes are on the crystal's structure and ground state.", "In a crystal of molecules, the gap in r²SCAN+rVV10 was typically 35 to 45% narrower than by G₀W₀ in our tests."], "values": {"sites": {"Sn": {"isomer_shift_mm_per_s": 1.77, "quadrupole_splitting_mm_per_s": 3.25, "Vzz_1e21_V_per_m2": -38.6, "asymmetry": 0.32, "Vzz_axis": "at 21° to its shortest bond (to C)"}}}, "structure": {"cell": {"a": 26.103, "b": 4.684, "c": 13.264, "beta": 112.88}, "sites": [["Sn", "4e", 0, 0.0186, 0.25], ["C", "8f", 0.0712, 0.144, 0.7217], ["C", "8f", 0.1122, 0.2291, 0.141], ["C", "8f", 0.1132, 0.0787, 0.233], ["C", "8f", 0.1516, 0.4356, 0.1485], ["C", "8f", 0.1559, 0.1464, 0.3333], ["C", "8f", 0.1934, 0.4984, 0.2495], ["C", "8f", 0.1956, 0.3528, 0.3424], ["H", "8f", 0.0523, 0.225, 0.6383], ["H", "8f", 0.0796, 0.1795, 0.0623], ["H", "8f", 0.0869, 0.3211, 0.7787], ["H", "8f", 0.1493, 0.4497, 0.5759], ["H", "8f", 0.2242, 0.3392, 0.7567], ["H", "8f", 0.2278, 0.4, 0.4215], ["Cl", "8f", 0.0349, 0.3565, 0.3977], ["Cl", "8f", 0.1604, 0.0351, 0.9509]], "relaxed_in": "r²SCAN+rVV10", "starting_structure": "a measured one from the Crystallography Open Database"}, "ground_state": {"method": "r²SCAN+rVV10", "program": "dft", "energy_above_hull_meV_per_atom": 167, "magnetic_order": "none"}, "notes_on_the_results": {"notes": ["By Löwdin's projections, Sn's valence shell holds 1.21 s and 1.65 p electrons, of which the p orbital along the axis of Vzz holds 0.67 electrons, and the two across it 0.49 each on average. These counts move charge from anions to cations, so they compare only between sites with like neighbours, and to about 0.03 electron. In our tests an imbalance of under 0.2 electron followed the gradient poorly. In a few test crystals an s electron was worth about +3.6 mm/s of shift, and a p electron −0.4."]}, "run_times": {"this_property": ["r²SCAN+rVV10 single point with electric field gradients (62 atoms, 60 k-points): 41 s on 16 vCPUs (Intel Xeon).", "r²SCAN+rVV10 single point (62 atoms, 60 k-points): 53 s on 16 vCPUs (Intel Xeon).", "Together these used 25 vCPU-minutes."]}}